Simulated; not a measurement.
{"formula": "Ba3YRu2O9", "space_group": "P6_3/mmc", "property": "surface energy and band edges", "of": {"face": "(1 0 -1 0)", "termination": "2 Ba (out of Ba2Ru2), with 2 O at 0.09 Å, 2 O at 0.91 Å, 2 Ru (out of Ba2Ru2) at 1.71 Å and 4 O at 2.51 Å beneath it as cut"}, "method": {"name": "r²SCAN on a slab, with HSE06 for the band edges that are marked so", "program": "dft"}, "notes": ["The cut isn't flat, but goes round some atoms.", "The cut breaks 37.4 Ba–O (2.85 to 3.15 Å) and 4.7 Y–O (2.21 Å) bonds per nm², for the two new faces together.", "The slab is bare and stoichiometric. A learned potential (PET-OMat) chose its cut and starting positions, from which r²SCAN relaxed it, with its middle held.", "The remaining notes are on the crystal's structure and ground state.", "r²SCAN can choose the wrong magnetic order, or give one to a crystal that really has none."], "caution": "Some of these results are doubtful; see the notes after them.", "values": {"surface_energy_J_per_m2": null, "ionisation_energy_eV": null, "electron_affinity_eV": null}, "structure": {"cell": {"a": 5.911, "c": 14.463}, "sites": [["Ba", "2b", 0, 0, 0.25], ["Ba", "4f", "1/3", "2/3", 0.0982], ["Y", "2a", 0, 0, 0], ["Ru", "4f", "1/3", "2/3", 0.6617], ["O", "6h", 0.5111, 0.0222, 0.25], ["O", "12k", 0.1757, 0.3514, 0.5886]], "relaxed_in": "r²SCAN", "starting_structure": "a calculated one from the Materials Project", "slab": {"atoms": 90, "thickness_A": 15.4, "surface_cell": {"a": 5.91, "b": 14.46, "gamma": 90.0}}}, "ground_state": {"method": "r²SCAN", "program": "dft", "energy_above_hull_meV_per_atom": 0, "magnetic_order": "antiferromagnetic"}, "notes_on_the_results": {"notes": ["The slab, or the cell that it's set against, may not have kept the crystal's state of spins and orbitals, since the slab has under a quarter of that cell's gap. So its figures are unreliable, and none is given as a value.", "The remaining notes are on the crystal's structure and ground state.", "Without a U, the gap in r²SCAN of a compound with moments on an open d shell can be several times too narrow.", "The ground state leaves out spin–orbit coupling, which is strong on Ru, and can change or remove the moments, and with them the order and any gap."], "on_the_method": {"known_error": "None applies, since it gives no value."}}, "run_times": {"this_property": ["The learned potential PET-OMat, first guess at the structure, which DFT may not use (30 atoms): 9 s on 4 vCPUs (AMD EPYC).", "The learned potential PET-OMat, screening and relaxations of candidate slabs, 5 runs: from 88 s (at most 96 atoms, 1 face) to 13 min (at most 200 atoms, 8 faces) on 16 vCPUs, summing to 21 min.", "r²SCAN single point, 22 runs (spin-polarised): from 16 s (30 atoms, 75 k-points) to 14 min (90 atoms, 40 k-points, cell with vacuum) on 16 vCPUs (AMD EPYC), summing to 97 min.", "r²SCAN single point, 6 runs (150 atoms, 40 k-points, spin-polarised, cell with vacuum): 13 to 31 min each on 32 vCPUs, summing to 2.2 h.", "r²SCAN single point, 2 runs (30 atoms, spin-polarised): 16 s (560 k-points) and 18 s (640 k-points) on one H100 GPU.", "r²SCAN single point, 2 runs (30 atoms, spin-polarised): 3.8 min (90 k-points) and 6.2 min (70 k-points) on 4 vCPUs (Intel Xeon).", "r²SCAN single point, 2 runs (60 atoms, spin-polarised): 50 s (45 k-points) and 74 s (10 k-points, cell with vacuum) on 16 vCPUs (AMD EPYC).", "r²SCAN relaxation in a fixed cell, 10 runs (spin-polarised, cell with vacuum): from 1.7 min (60 atoms, 8 k-points, 6 steps) to 11 min (150 atoms, 8 k-points, 6 steps) on 16 vCPUs (AMD EPYC), summing to 57 min.", "r²SCAN relaxation in a fixed cell, 2 runs (150 atoms, 21 k-points, spin-polarised, cell with vacuum): 13 min (7 steps) and 19 min (9 steps) on 32 vCPUs (AMD EPYC).", "r²SCAN single point with band energies, 4 runs (spin-polarised): from 15 s (30 atoms, 50 k-points, bands at 1 k-point) to 8.1 min (120 atoms, 15 k-points, bands at 18 k-points, cell with vacuum) on 16 vCPUs (AMD EPYC), summing to 21 min.", "r²SCAN single point with band energies (30 atoms, 32 k-points, bands at 1 k-point, spin-polarised): 29 s on 4 vCPUs (AMD EPYC).", "HSE06 single point with band energies (30 atoms, 32 k-points, bands at 2 k-points, spin-polarised): 3.0 min on 16 vCPUs (AMD EPYC).", "HSE06 single point, 3 runs (60 atoms, spin-polarised, cell with vacuum): from 6.5 min (6 k-points) to 11 min (8 k-points) on 16 vCPUs (AMD EPYC), summing to 25 min.", "HSE06 single point, 2 runs (90 atoms, 8 k-points, spin-polarised, cell with vacuum): 30 to 33 min each on 32 vCPUs (Intel Xeon).", "r²SCAN relaxation in a fixed cell (60 atoms, 8 k-points, spin-polarised, cell with vacuum, 9 steps): 2.0 min on 16 vCPUs (AMD EPYC 9R45).", "Together these used 184 vCPU-hours and 34 s of an H100.", "These runs were for 9 cuts of its faces together."]}}